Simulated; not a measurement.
{"formula": "ScMoAl2", "space_group": "Immm", "property": "plasma frequency and Fermi velocity", "method": {"name": "r²SCAN", "program": "The DFT code and BoltzTraP2 26.3.1", "known_error": "In our tests on 28 metals, its plasma frequencies missed the measured ones by 13% in the median and were mostly too high, most of all in the magnets Fe and FeSn, at 1.7 and 2.6 times the measured."}, "notes": ["BoltzTraP2 interpolated the bands from 485 irreducible k-points. The sums over the Fermi surface are at 300 K, without spin–orbit coupling. The plasma frequency is Drude's, unscreened. All electrons are taken to have one mean free path λ, which isn't calculated. Correlations that make electrons heavier are left out."], "structure": {"cell": {"a": 3.834, "b": 4.245, "c": 8.182}, "sites": [["Sc", "2a", 0, 0, 0], ["Mo", "2c", 0.5, 0.5, 0], ["Al", "4j", 0.5, 0, 0.2551]], "relaxed_in": "r²SCAN", "starting_structure": "a calculated one from the Alexandria database"}, "values": {"plasma_frequency_eV": 3.75, "rms_fermi_velocity_1e5_m_per_s": 5.63, "resistivity_times_mean_free_path_1e-16_ohm_m2": 20.8, "lowest_plasma_frequency_eV": 3.56, "highest_plasma_frequency_eV": 3.93, "resistivity_times_mean_free_path_along_best_axis_1e-16_ohm_m2": 18.9, "resistivity_times_mean_free_path_along_worst_axis_1e-16_ohm_m2": 23.2}, "ground_state": {"method": "r²SCAN", "program": "dft", "energy_above_hull_meV_per_atom": 94, "magnetic_order": "none"}, "notes_on_the_results": {"notes": ["The plasma frequency is 3.93 eV along c, 3.76 along a and 3.56 along b, with a root mean square of 3.75. On their own k-mesh, these sums have 0.28 states per eV and atom at the Fermi level.", "The resistivity times λ is 18.9 × 10⁻¹⁶ Ω m² along a, 20.9 along c and 23.2 along b, with a harmonic mean of 20.8."]}, "run_times": {"this_property": ["r²SCAN single point with band energies, 3 runs (4 atoms, 720 k-points): from 8 s (bands at 195 k-points) to 10 s (bands at 320 k-points) on 4 vCPUs, summing to 28 s.", "BoltzTraP2, band interpolation and Boltzmann transport, 2 runs (4 atoms, 3 bands): 7 s (195 irreducible k-points) and 7 s (485 irreducible k-points) on 4 vCPUs (Intel Xeon).", "Together these used 2.8 vCPU-minutes."]}}